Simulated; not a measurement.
{"formula": "WMo14Cr", "space_group": "P4/mmm", "property": "magnetic ground state among collinear orders", "method": {"name": "r²SCAN", "program": "dft", "known_error": "On metals of V to Ni other than oxides and halides in our tests, it told rightly whether a magnet has a net moment or is an antiferromagnet in 82 of 96, made strong magnets' net moments 14% too large on average, and gave moments to 13 of 22 that have no magnetic order. Its competing phases and elements may have used any of our builds. Put on one zero, their energies agreed within 0.13 meV per atom in nine of ten, but about one magnetic run in fifty ended in another state."}, "notes": ["The moments are spins alone, and a site's is that within a sphere whose radius is about 0.4 of its atom's shortest bond.", "A label such as Mo1 counts that element's sites, in the structure's order.", "The values with spin–orbit coupling rest on a further run, with no atom moved and the spins started along c. All the others leave it out.", "The polarisation is averaged over about 0.1 eV.", "Moments that are too large can reverse the polarisation's sign, as they do in iron.", "r²SCAN puts the magnetic metals Cr, Fe and Co too low in energy beside many of their compounds, so one that has been made can seem unstable, most of all where that element is among its competing phases.", "In our tests r²SCAN made most magnetic metals' net moments too large, a few by over half. A weak moment can be several times too large, and even a large one may not be real."], "caution": "Some of these results are doubtful; see the notes after them.", "values": {"magnetic_order": "ferromagnetic", "kind_of_order_is_decided_in_this_method": true, "net_moment_μB_per_formula_unit": 0.6, "magnetisation_T": 0.028, "site_moments_μB": {"W": 0.09, "Mo1": 0.19, "Mo2": 0.12, "Mo3": 0.12, "Mo4": 0.13, "Mo5": -0.18, "Cr": 1.23}, "with_spin_orbit": {"sizes_of_spin_moments_μB": {"Mo": 0.14, "Cr": 1.15}, "net_spin_moment_μB_per_formula_unit": 0.57}, "without_it_on_the_same_k_points": {"sizes_of_spin_moments_μB": {"Mo": 0.15, "Cr": 1.19}, "net_spin_moment_μB_per_formula_unit": 0.6}, "list_of_orders": [{"order": "parallel spins", "energy_meV_per_magnetic_atom": 0}, {"order": "spins opposed in 2/3 of the Cr–Cr pairs at 6.27 Å (0.9 μB on Cr)", "energy_meV_per_magnetic_atom": 43}, {"order": "spins opposed in 1/6 of the Cr–Cr pairs at 6.27 Å (0.8 μB on Cr)", "energy_meV_per_magnetic_atom": 50}, {"order": "spins opposed in 1/3 of the Cr–Cr pairs at 6.27 Å (0.7 μB on Cr)", "energy_meV_per_magnetic_atom": 51}]}, "structure": {"cell": {"a": 6.275, "c": 6.276}, "sites": [["W", "1a", 0, 0, 0], ["Mo", "1b", 0, 0, 0.5], ["Mo", "1d", 0.5, 0.5, 0.5], ["Mo", "2e", 0, 0.5, 0.5], ["Mo", "2f", 0, 0.5, 0], ["Mo", "8r", 0.2516, 0.2516, 0.2488], ["Cr", "1c", 0.5, 0.5, 0]], "relaxed_in": "r²SCAN", "starting_structure": "a calculated one from the Alexandria database"}, "ground_state": {"method": "r²SCAN", "program": "dft", "energy_above_hull_meV_per_atom": 39}, "notes_on_the_results": {"notes": ["By their coarse meshes of k-points, the list's energies can be several meV off.", "This is the lowest state found from 12 collinear starts. The list's distances and energies, per Cr, are from rougher runs with fewer k-points, on the structure relaxed from parallel spins. With the two compared states relaxed and with the full k-points, the best other state, which has no moments, lies 29 meV per Cr higher. The list leaves out further states, from +53 up."]}}